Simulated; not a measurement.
{"material": "amorphous As₂₉Ge₁₈Se₃₅S₁₈", "family": "selector and phase-change alloys", "design": {"base": "Se", "second": "As", "second_percent": 29, "third": "Ge", "third_percent": 18, "fourth": "S", "fourth_percent": 18}, "nominal_atomic_percent": {"As": 29.0, "Ge": 18.0, "S": 18.0, "Se": 35.0}, "method": "One cell of this glass, which learned potentials quenched from the melt and DFT then relaxed. One cell's values scatter about the glass's. The melts were cooled under a load, which was chosen to bring six trial glasses near their measured densities. So fast a quench leaves more disorder than a real glass has, and the composition may really crystallise or unmix. VASP then calculated the cells in r²SCAN+rVV10 at one k-point, without spin. A cell counts as relaxed if no force is over 0.15 eV/Å. A learned potential proposes how the ions follow a strain or a field, and directions in which it slides are pinned. That can leave one cell's modulus a fifth too high. The moduli are Voigt's averages, an upper bound. Neighbours are counted within 0.4 Å of the sum of their covalent radii but not across four-membered rings, and their means are over the atoms. The mean bond length averages each kind of bond's median. The formation energy is from the elements' crystals and molecules, whose runs had their own cutoff and k-meshes, with no correction. The electrons' responses are plain r²SCAN's. The spectrum is of independent electrons on a finer mesh, with the empty bands raised by HSE06's shift. Tauc's line is fitted where α is 100,000 to 400,000 per cm. The index is at 1550 nm, from that spectrum alone. The index leaves out the defects' absorption, below the Tauc gap or under 0.25 eV in r²SCAN. A nearly gapless cell's index can be a fifth from the others'.", "check_against_measurements": {"summary": "Against measurements on chalcogenide films and glasses, this method's mean error, and its root-mean-square error in a change, were: density 3% low and 4% (32 cases, and 1 with no value); Young's modulus 14% low and 20% (32 cases); index 7% high and 11% (18 cases); dielectric constant κ 4% high and 24% (8 cases, and 2 with no value); Tauc gap 22% low and 29% (27 cases). Over amorphous materials of all sorts, they were 1% high and 2% for 50 bond lengths, and 1% high and 13% for 53 coordination numbers. Between like materials the Tauc gap did no better than predicting no change. There were too few cases to judge dielectric constant κ. No formation energy or thermal conductivity was compared.", "properties": {"density": {"bar": "met", "least_change_taken_as_resolved": "10%"}, "Young's modulus": {"bar": "missed, with an error in a change of 20%, against a bar of 13% and 44% for predicting no change", "least_change_taken_as_resolved": "22%"}, "refractive index": {"bar": "missed, with an error in a change of 11%, against a bar of 3.5% and 22% for predicting no change", "least_change_taken_as_resolved": "13%"}, "mean bond length": {"bar": "missed, with an error in a change of 2.7% among films, against a bar of 2% and 22% for predicting no change", "least_change_taken_as_resolved": "4%"}, "mean coordination number": {"bar": "missed, with an error in a change of 13% (15% among films), against a bar of 10% and 69% for predicting no change", "least_change_taken_as_resolved": "17%"}}, "failed": {"Tauc gap, between like materials": "an error in a change of 29%, against a bar of 9% and 24% for predicting no change"}}, "atoms_in_the_cell": {"As": 30, "Ge": 18, "S": 18, "Se": 36}, "density_g_per_cm3": 4.007, "youngs_modulus_gpa": 17.042, "mean_coordination": 2.667, "mean_bond_length_angstrom": 2.378, "formation_energy_ev_per_atom": -0.11, "bulk_modulus_gpa": 13.369, "shear_modulus_gpa": 6.618, "failures": [], "structure_from_the_learned_potential": {"cubic_cell_side_angstrom": 14.254, "positions_angstrom": {"As": [[5.604, 9.318, 1.738], [0.087, 7.233, 3.174], [5.651, 0.737, 0.082], [8.527, 0.628, 5.523], [1.077, 11.272, 9.587], [0.047, 6.334, 13.678], [11.419, 11.737, 8.597], [9.766, 12.688, 11.949], [13.703, 1.151, 0.904], [11.124, 6.896, 4.304], [6.686, 3.222, 12.204], [11.456, 4.699, 9.493], [9.679, 2.088, 10.924], [2.481, 9.355, 0.836], [2.768, 1.012, 5.032], [5.744, 3.223, 0.245], [3.185, 6.373, 4.302], [0.077, 9.966, 0.714], [3.412, 11.528, 8.608], [11.362, 0.186, 11.08], [8.876, 9.838, 6.299], [10.803, 14.112, 8.709], [6.359, 7.267, 6.136], [13.169, 7.815, 1.036], [13.769, 10.491, 12.62], [7.063, 6.524, 3.87], [7.363, 8.934, 3.365], [2.641, 0.97, 1.669], [3.334, 1.081, 13.511], [0.637, 12.704, 13.096]], "Ge": [[10.288, 12.136, 1.182], [7.161, 10.175, 0.008], [7.688, 11.894, 9.221], [2.167, 0.81, 7.463], [3.535, 9.362, 12.848], [9.272, 8.499, 1.883], [0.588, 4.152, 8.643], [5.906, 1.998, 6.098], [13.158, 6.262, 10.4], [5.818, 10.184, 12.148], [3.301, 11.653, 1.182], [6.155, 4.668, 8.549], [8.609, 6.62, 7.031], [11.15, 0.743, 3.441], [5.774, 6.6, 11.561], [2.259, 9.356, 6.018], [0.404, 7.579, 7.655], [13.476, 0.805, 5.381]], "S": [[3.553, 3.376, 14.048], [9.066, 14.215, 3.406], [12.528, 6.994, 12.381], [5.352, 5.325, 6.59], [4.691, 5.288, 10.104], [4.036, 2.848, 5.207], [0.211, 5.504, 6.878], [3.255, 8.667, 4.152], [12.791, 13.51, 3.893], [13.432, 4.534, 0.463], [9.756, 8.42, 7.796], [7.737, 2.77, 5.133], [8.015, 12.115, 0.629], [8.201, 5.454, 8.911], [13.002, 13.718, 13.828], [12.931, 5.61, 3.899], [0.946, 5.373, 10.478], [13.208, 8.153, 9.217]], "Se": [[8.712, 8.446, 13.846], [10.854, 10.123, 2.52], [14.189, 14.123, 7.459], [2.53, 2.855, 8.654], [5.098, 11.436, 2.714], [11.494, 2.107, 5.395], [12.873, 2.874, 8.803], [10.147, 5.271, 5.808], [1.606, 9.576, 11.311], [11.072, 11.144, 13.232], [3.988, 12.46, 13.362], [0.717, 13.341, 10.738], [5.001, 5.907, 2.815], [2.911, 11.606, 6.256], [1.746, 5.659, 2.485], [10.465, 11.612, 6.4], [1.65, 13.046, 2.15], [2.715, 8.099, 7.987], [14.134, 9.191, 6.015], [8.534, 1.88, 13.005], [9.721, 10.915, 10.184], [0.813, 2.354, 4.591], [4.898, 0.561, 2.353], [6.101, 12.249, 10.969], [14.074, 2.809, 13.431], [6.262, 13.962, 5.665], [3.984, 6.983, 13.047], [10.955, 3.956, 11.705], [6.555, 8.576, 10.519], [8.389, 14.105, 8.795], [6.022, 2.311, 8.477], [3.747, 13.868, 8.814], [6.854, 10.644, 7.417], [11.431, 1.851, 1.375], [7.63, 5.447, 12.462], [10.101, 6.31, 2.203]]}}, "structure_relaxed_by_dft": {"cubic_cell_side_angstrom": 14.245, "positions_angstrom": {"As": [[5.601, 9.289, 1.711], [0.101, 7.419, 3.094], [5.723, 0.692, 0.236], [8.513, 0.608, 5.504], [1.069, 11.148, 9.468], [0.038, 6.417, 13.642], [11.495, 11.718, 8.597], [9.818, 12.67, 11.93], [13.661, 1.249, 0.931], [11.092, 6.988, 4.381], [6.566, 3.202, 12.26], [11.403, 4.693, 9.478], [9.676, 2.116, 10.843], [2.455, 9.395, 0.759], [2.72, 0.926, 5.128], [5.896, 3.19, 0.408], [3.195, 6.349, 4.251], [0.062, 10.026, 0.709], [3.473, 11.459, 8.657], [11.387, 0.212, 11.029], [8.957, 9.754, 6.285], [10.827, 14.093, 8.647], [6.35, 7.191, 6.083], [13.099, 7.88, 0.978], [13.713, 10.609, 12.629], [7.058, 6.427, 3.819], [7.32, 8.885, 3.373], [2.637, 1.029, 1.66], [3.451, 1.17, 13.554], [0.658, 12.823, 12.99]], "Ge": [[10.26, 12.196, 1.278], [7.141, 10.2, 14.237], [7.712, 11.837, 9.205], [2.053, 0.718, 7.528], [3.507, 9.37, 12.742], [9.262, 8.52, 1.904], [0.587, 4.095, 8.69], [5.86, 1.933, 6.237], [13.112, 6.261, 10.375], [5.807, 10.166, 12.121], [3.301, 11.691, 1.107], [6.094, 4.627, 8.573], [8.577, 6.558, 7.048], [11.053, 0.821, 3.334], [5.762, 6.596, 11.547], [2.4, 9.332, 6.01], [0.51, 7.516, 7.632], [13.391, 0.778, 5.321]], "S": [[3.692, 3.448, 0.091], [8.935, 0.107, 3.307], [12.494, 7.063, 12.347], [5.361, 5.224, 6.559], [4.631, 5.319, 10.092], [3.963, 2.78, 5.392], [0.362, 5.418, 6.882], [3.389, 8.63, 4.137], [12.672, 13.542, 3.773], [13.46, 4.593, 0.443], [9.757, 8.342, 7.832], [7.693, 2.76, 5.311], [8.026, 12.157, 0.569], [8.153, 5.413, 8.932], [13.012, 13.826, 13.768], [12.996, 5.847, 4.046], [0.892, 5.337, 10.529], [13.227, 8.108, 9.111]], "Se": [[8.735, 8.487, 13.847], [10.783, 10.177, 2.632], [14.064, 13.992, 7.374], [2.453, 2.697, 8.82], [5.088, 11.445, 2.658], [11.476, 2.173, 5.283], [12.82, 2.869, 8.75], [10.152, 5.267, 5.794], [1.502, 9.549, 11.273], [11.111, 11.202, 13.302], [3.93, 12.548, 13.264], [0.41, 13.206, 10.546], [4.991, 5.845, 2.751], [3.102, 11.566, 6.265], [1.666, 5.735, 2.435], [10.591, 11.493, 6.355], [1.598, 13.048, 2.026], [2.823, 8.067, 7.991], [0.016, 9.13, 5.978], [8.435, 1.771, 12.851], [9.776, 10.868, 10.137], [0.812, 2.312, 4.646], [4.846, 0.537, 2.482], [6.166, 12.253, 10.99], [14.234, 2.874, 13.472], [6.259, 13.91, 5.734], [3.951, 7.017, 13.003], [10.979, 3.941, 11.711], [6.621, 8.553, 10.525], [8.416, 14.065, 8.77], [5.979, 2.263, 8.615], [3.687, 13.816, 8.876], [6.932, 10.607, 7.353], [11.317, 1.882, 1.239], [7.575, 5.41, 12.481], [10.153, 6.347, 2.245]]}}, "run_times": ["melt and quench on a learned NEP in LAMMPS, and an anneal on PET-MAD-S 1.6, 6 runs (98 to 102 atoms): 816 to 965 s each on 4 vCPUs (Intel Xeon).", "r²SCAN+rVV10 relaxation in VASP, 6 runs (98 to 102 atoms): 349 to 1,709 s each on 16 vCPUs (AMD EPYC, Intel Xeon).", "r²SCAN response to a field in VASP, 4 runs (98 to 102 atoms): 1,931 to 3,740 s each on 16 vCPUs (AMD EPYC).", "r²SCAN+rVV10 force constants in VASP, 4 runs (98 to 102 atoms): 530 to 995 s each on 16 vCPUs (AMD EPYC).", "r²SCAN+rVV10 elastic constants in VASP, 6 runs (98 to 102 atoms): 930 to 1,314 s each on 16 vCPUs (AMD EPYC, Intel Xeon).", "HSE06 levels in VASP, 4 runs (98 to 102 atoms): 181 to 246 s each on 16 vCPUs (AMD EPYC).", "r²SCAN optical spectrum in VASP, 4 runs (98 to 102 atoms): 525 to 876 s each on 16 vCPUs (AMD EPYC, Intel Xeon)."]}